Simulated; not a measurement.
{"formula": "MgRuIn4", "space_group": "I4/mcm", "property": "relaxed structure and formation energy", "method": {"name": "r²SCAN", "program": "dft", "known_error": "On alloys and other crystals with few anions or none in our tests, it missed measured formation enthalpies by 0.05 eV per atom and volumes by 1.5% on average. Its competing phases and elements may have used any of our builds. Put on one zero, their energies agreed within 0.13 meV per atom in nine of ten, but about one magnetic run in fifty ended in another state."}, "notes": ["A learned potential took the relaxation's first steps, and DFT finished it. No distortion of lower symmetry was looked for, except any that an order of spins or orbitals brings, so the crystal may be unstable against one.", "The hull is built from a list of measured and predicted phases of these elements, in the same method. Most of those were relaxed by a learned potential and then loosely by DFT, which in a few left the potential's cell as it was.", "In our tests the cohesive energies of 22 transition metals missed by 0.4 eV per atom on average, and a compound carries its elements' errors in proportion.", "The states at the Fermi level are averaged over about 0.1 eV.", "The formation energy is relative to hcp Mg, hcp Ru and tetragonal In.", "Our list of phases has no other structure of this formula, so none was compared."], "structure": {"cell": {"a": 6.862, "c": 11.05}, "sites": [["Mg", "4c", 0, 0, 0], ["Ru", "4a", 0, 0, 0.25], ["In", "16l", 0.1622, 0.6622, 0.1419]], "relaxed_in": "r²SCAN", "before_relaxation": {"source": "a calculated one from the Alexandria database", "space_group": "I4/mcm", "cell": {"a": 6.9, "c": 11.175}, "sites": [["Mg", "4c", 0, 0, 0], ["Ru", "4a", 0, 0, 0.25], ["In", "16l", 0.1629, 0.6629, 0.1408]]}}, "values": {"formation_energy_eV_per_atom": -0.125, "energy_above_hull_meV_per_atom": 83, "cohesive_energy_eV_per_atom": 3.06, "band_gap_eV": 0.0, "states_at_fermi_level_per_eV_per_atom": 0.58, "unenhanced_sommerfeld_coefficient_mJ_per_K2_per_mol_of_atoms": 1.37, "density_g_per_cm3": 7.46, "volume_Å3_per_atom": 21.68, "magnetic_order": "none", "dimensions_of_bonding": 3, "is_polar": false, "nearest_neighbours_Å": {"Mg–Ru": 2.76, "Ru–In": 2.84}, "neighbours": {"Mg": "2 Ru at 2.76 Å and 8 In at 3.01 Å", "Ru": "2 Mg at 2.76 Å and 8 In at 2.84 Å", "In": "2 Ru at 2.84 Å, 9 In at 2.94 to 3.64 Å and 2 Mg at 3.01 Å"}, "lowest_mixture_of_other_formulas": [{"formula": "RuIn3", "space_group": "P4_2/mnm", "share_of_atoms": 0.667, "formation_energy_eV_per_atom": -0.243, "structure_is_from": "the Materials Project"}, {"formula": "MgIn", "space_group": "P4/mmm", "share_of_atoms": 0.333, "formation_energy_eV_per_atom": -0.136, "structure_is_from": "the Materials Project"}], "energy_above_that_mixture_meV_per_atom": 83}, "notes_on_the_results": {"notes": ["No lower state came from starting with parallel or opposed spins."]}, "run_times": {"relaxation_and_ground_state": ["The learned potential PET-MAD, first guess at the structure, which DFT may not use (12 atoms): 12 s on 4 vCPUs (AMD EPYC).", "r²SCAN single point, 7 runs (12 atoms): from 4 s (5×5×5 k-mesh, light settings) to 16 s (75 k-points, spin-polarised) on 4 vCPUs (AMD EPYC), summing to 65 s.", "r²SCAN single point, 4 runs (24 atoms, 64 k-points, spin-polarised, light settings): 10 to 15 s each on 16 vCPUs (AMD EPYC), summing to 54 s.", "r²SCAN relaxation (12 atoms, 144 k-points, 6 steps): 10 s on 16 vCPUs (AMD EPYC).", "r²SCAN single point with band energies (12 atoms, 200 k-points, bands at 90 k-points): 10 s on 16 vCPUs (AMD EPYC).", "Together these used 25 vCPU-minutes."]}}